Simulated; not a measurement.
{"formula": "MgZnS2", "space_group": "Pna2_1", "property": "electric field gradients and quadrupole couplings", "method": {"name": "r²SCAN", "program": "dft", "known_error": "In our tests on 74 crystals, 83 quadrupole couplings of various elements lay typically 10% from the measured ones, and within 25% four times in five, though small ones can be far off."}, "notes": ["The gradients are for atoms at rest. Vzz is the tensor's principal value of largest size. A coupling is the size of eQVzz/h, for the isotope's tabulated quadrupole moment Q (Stone, IAEA, INDC(NDS)-0833, 2021). A site's number counts its element's sites in the structure's order.", "The remaining notes are on the crystal's structure and ground state.", "The gap in r²SCAN is typically 20 to 30% too narrow, by our tests."], "caution": "Some of these results are doubtful; see the notes after them.", "structure": {"cell": {"a": 6.774, "b": 7.842, "c": 6.363}, "sites": [["Mg", "4a", 0.0871, 0.1236, 0], ["Zn", "4a", 0.0802, 0.6258, 0.0021], ["S", "4a", 0.0743, 0.6183, 0.3703], ["S", "4a", 0.091, 0.1321, 0.3857]], "relaxed_in": "r²SCAN", "starting_structure": "a calculated one from the Alexandria database"}, "values": {"sites": {"Mg": {"Vzz_1e21_V_per_m2": 0.15, "asymmetry": 0.6, "isotope": "25Mg", "quadrupole_coupling_size_MHz": 0.722, "highest_NQR_line_MHz": 0.204}, "Zn": {"Vzz_1e21_V_per_m2": 0.15, "asymmetry": 0.29, "Vzz_axis": "at 59° to its shortest bond (to S)", "isotope": "67Zn", "quadrupole_coupling_size_MHz": 0.442, "highest_NQR_line_MHz": 0.13}, "S1": {"Vzz_1e21_V_per_m2": 3.61, "asymmetry": 0.99, "isotope": "33S", "quadrupole_coupling_size_MHz": 6.06, "highest_NQR_line_MHz": 3.49}, "S2": {"Vzz_1e21_V_per_m2": 3.48, "asymmetry": 0.98, "isotope": "33S", "quadrupole_coupling_size_MHz": 5.85, "highest_NQR_line_MHz": 3.36}}}, "ground_state": {"method": "r²SCAN", "program": "dft", "energy_above_hull_meV_per_atom": 23, "magnetic_order": "none"}, "notes_on_the_results": {"notes": ["Where the asymmetry is near 1, Vzz's sign and axis say little."]}, "run_times": {"this_property": ["r²SCAN single point with electric field gradients (16 atoms, 120 k-points): 21 s on 4 vCPUs (AMD EPYC)."]}}